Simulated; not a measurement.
{"material": "amorphous Ni₅₄Ti₂₇Hf₁₉", "nominal_atomic_percent": {"Hf": 19.0, "Ni": 54.0, "Ti": 27.0}, "how_its_cells_were_made": "The learned potential PET-MAD-S 1.6 cooled 6 melts of about 100 atoms (starting temperature 1900 to 2100 K) at 15 to 16 K/ps, with its pressure corrected to DFT's, to 45% of their starting temperature, and then to 300 K in a few ps. VASP, in r²SCAN at one k-point, without spin, then relaxed each glass's atoms and volume at 0 K. So fast a quench leaves more disorder than a real glass has, and the composition may really crystallise or unmix.", "cell": "Number 3 of 6. One cell's values scatter about the glass's.", "atoms_in_the_cell": {"Hf": 19, "Ni": 54, "Ti": 27}, "structure": {"method": "A learned potential's quench, relaxed in r²SCAN by VASP.", "cubic_cell_side_angstrom": 11.22, "positions_angstrom": {"Hf": [[8.0, 2.52, 0.16], [1.61, 4.75, 0.09], [3.07, 0.35, 10.95], [2.02, 2.28, 2.27], [4.31, 0.24, 6.77], [7.45, 3.53, 5.5], [5.02, 2.17, 1.59], [6.78, 6.79, 0.42], [0.03, 7.57, 9.61], [10.63, 3.52, 6.69], [10.98, 4.77, 2.97], [8.2, 9.6, 0.52], [7.95, 7.28, 8.81], [11.18, 10.85, 10.51], [4.69, 5.08, 10.37], [3.17, 7.6, 5.04], [1.97, 8.72, 0.95], [5.7, 8.63, 7.0], [2.23, 2.21, 6.62]], "Ni": [[0.47, 7.82, 3.05], [10.68, 8.84, 0.87], [8.22, 0.43, 1.81], [6.84, 9.53, 9.55], [6.19, 0.24, 0.34], [4.67, 3.08, 5.75], [3.86, 7.0, 0.67], [3.08, 4.2, 8.7], [0.8, 6.1, 4.97], [4.03, 8.63, 2.6], [10.58, 3.67, 0.64], [11.16, 6.41, 0.93], [9.16, 1.51, 6.27], [7.72, 6.89, 6.28], [1.11, 3.36, 4.58], [9.41, 9.42, 9.27], [3.72, 1.81, 8.86], [8.28, 4.83, 7.61], [10.14, 2.16, 9.83], [9.3, 5.14, 5.01], [2.9, 9.23, 6.97], [5.67, 8.21, 4.52], [1.57, 10.96, 5.98], [6.33, 4.35, 1.07], [9.57, 8.54, 7.03], [6.63, 1.41, 6.68], [8.83, 5.2, 0.68], [6.9, 8.2, 2.44], [6.01, 5.83, 8.01], [9.84, 7.34, 4.63], [0.91, 11.17, 1.73], [9.64, 2.85, 4.13], [0.38, 9.6, 7.9], [3.8, 4.5, 1.66], [2.49, 6.68, 9.89], [3.02, 1.24, 4.43], [5.13, 7.67, 9.66], [2.03, 0.12, 8.41], [5.71, 4.04, 3.53], [1.39, 7.28, 7.36], [8.44, 0.33, 9.91], [9.22, 7.31, 10.99], [6.46, 10.54, 5.37], [7.27, 6.37, 4.02], [7.3, 2.32, 2.87], [0.91, 1.91, 0.17], [3.25, 2.89, 10.98], [3.77, 11.13, 2.22], [4.16, 10.16, 4.59], [7.25, 4.56, 9.86], [5.62, 2.62, 10.35], [10.12, 10.48, 5.6], [0.85, 5.2, 8.62], [4.5, 10.06, 8.94]], "Ti": [[10.29, 6.31, 7.03], [8.12, 8.89, 4.84], [2.23, 6.3, 2.62], [3.35, 4.18, 4.09], [2.22, 5.04, 6.52], [4.97, 9.28, 0.28], [5.48, 1.42, 4.31], [2.44, 9.08, 9.33], [5.29, 5.71, 5.69], [1.97, 10.19, 3.61], [8.31, 0.62, 4.28], [1.17, 2.67, 9.19], [6.09, 10.36, 2.83], [8.07, 4.56, 2.76], [6.09, 0.65, 9.17], [8.24, 2.44, 8.38], [8.07, 10.63, 7.38], [10.25, 1.64, 1.93], [5.08, 6.36, 2.82], [10.81, 0.66, 7.75], [3.75, 6.78, 7.89], [0.09, 1.13, 4.64], [0.42, 8.62, 5.5], [10.22, 9.97, 2.98], [9.18, 7.26, 2.34], [5.4, 3.42, 7.94], [9.85, 4.7, 9.61]]}}, "density": {"method": "The volume that VASP's r²SCAN gave after the learned potential's quench.", "known_error": "Against 31 measured amorphous metals it was 3% high on average, and its root-mean-square error in a change was 9%.", "g_per_cm3": 9.23}, "resistivity": {"method": "Calculated by the Kubo–Greenwood formula, in r²SCAN without spin, by our plane-wave PAW DFT code, at 500 eV on a shifted 3×3×3 mesh. The formula's delta function is broadened to a half-width of 0.1 eV at 1/e of its height. The conductivity is averaged over the axes. The structure is VASP's relaxed one, with no thermal motion, so the temperature enters only by the Fermi function. Spin–orbit coupling, localisation beyond the cell, and a real sample's impurities, voids and surfaces are left out.", "known_error": "It narrowly missed our bar on 93 measured amorphous metals with under 40% of Mn, Fe and Co. It was about 10% low on average, and the root-mean-square error of the logarithm was 26% (32% among films), against 53% for one constant. By a split made afterwards, the 71 that are based on transition metals give 21% against 28%, with 83% of clearly different pairs in the right order, where our bar is 85%. All ten that measure over 300 µΩ cm came out at 0.4 to 0.7 of that. Only one of the 93 held nitrogen, and none was a boride or phosphide of an early transition metal.", "at_300_k_microohm_cm": 191.0, "at_other_broadenings_microohm_cm": {"0.05 eV": 195.0, "0.2 eV": 189.0, "0.4 eV": 180.0}, "notes_on_the_results": {"cautions": ["Among the checked alloys that were calculated at 100 to 200 µΩ cm, one constant did as well as this method (22%), so a small difference from another such alloy may not be real."]}}, "density_of_states": {"method": "Our sums over the same levels, in r²SCAN without spin, by our plane-wave PAW DFT code, each broadened by exp(−x²/s²) with s = 0.15 eV, and counting both spins.", "known_error": "It wasn't checked against measurements. A measured Sommerfeld coefficient is larger than the bare one, by the electrons' coupling to vibrations and spins.", "at_the_fermi_level_per_ev_and_atom": 0.81}, "run_times": ["r²SCAN ground state and Kubo–Greenwood sums in our DFT code (100 atoms): 413 s on 16 vCPUs (AMD EPYC)."]}